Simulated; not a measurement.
{"formula": "ZrVAl", "space_group": "Amm2", "property": "relaxed structure and formation energy", "method": {"name": "r²SCAN", "program": "dft", "known_error": "On magnetic metals in our tests, it missed measured formation enthalpies by 0.08 eV per atom and volumes by 2% on average. Its competing phases and elements may have used any of our builds. Put on one zero, their energies agreed within 0.13 meV per atom in nine of ten, but about one magnetic run in fifty ended in another state."}, "notes": ["A learned potential took the relaxation's first steps, and DFT finished it. No distortion of lower symmetry was looked for, except any that an order of spins or orbitals brings, so the crystal may be unstable against one.", "The hull is built from a list of measured and predicted phases of these elements, in the same method. Most of those were relaxed by a learned potential and then loosely by DFT, which in a few left the potential's cell as it was.", "In our tests the cohesive energies of 22 transition metals missed by 0.4 eV per atom on average, and a compound carries its elements' errors in proportion.", "The states at the Fermi level are averaged over about 0.1 eV.", "A label such as Zr1 counts that element's sites, in the structure's order.", "The formation energy is relative to ω-Zr (lower in r²SCAN than its usual form), bcc V and fcc Al.", "Our list of phases has no other structure of this formula, so none was compared.", "The relaxed crystal is itself among the listed phases, one from the Materials Project.", "r²SCAN can give a metal moments that are too large, or that the real one lacks, and can choose the wrong order.", "r²SCAN's large moments on V made several metals' volumes over 5% too large in our tests."], "values": {"formation_energy_eV_per_atom": -0.33, "energy_above_hull_meV_per_atom": 61, "cohesive_energy_eV_per_atom": 4.98, "band_gap_eV": 0.0, "states_at_fermi_level_per_eV_per_atom": 0.73, "unenhanced_sommerfeld_coefficient_mJ_per_K2_per_mol_of_atoms": 1.72, "density_g_per_cm3": 5.31, "volume_Å3_per_atom": 17.63, "magnetic_order": "antiferromagnetic", "kind_of_order_is_decided_in_this_method": true, "net_moment_μB_per_formula_unit": 0.0, "dimensions_of_bonding": 3, "is_polar": true, "nearest_neighbours_Å": {"V–V": 2.45, "Al–Al": 2.59, "V–Al": 2.59, "Zr–Al": 3.06, "Zr–V": 3.06}, "neighbours": {"Zr1": "5 Al (1 at 3.06, 2 at 3.12 and 2 at 3.13 Å), 7 V at 3.08 to 3.13 Å and 4 Zr (1 at 3.22, 2 at 3.24 and 1 at 3.25 Å)", "Zr2": "5 V (2 at 3.06, 1 at 3.07 and 2 at 3.13 Å), 7 Al (5 at 3.11 and 2 at 3.13 Å) and 4 Zr (2 at 3.24, 1 at 3.25 and 1 at 3.32 Å)", "V1 and V3": "4 V at 2.45 to 2.86 Å, 2 Al at 2.67 to 2.69 Å and 6 Zr at 3.06 to 3.11 Å [icosahedron]", "V2": "6 Al (2 at 2.59 and 4 at 2.69 Å) and 6 Zr at 3.13 Å [icosahedron]", "Al1": "4 V (1 at 2.67 and 3 at 2.69 Å), 2 Al at 2.73 Å and 6 Zr (1 at 3.06, 3 at 3.11 and 2 at 3.12 Å) [icosahedron]", "Al2": "4 Al (1 at 2.59, 1 at 2.72 and 2 at 2.73 Å), 2 V at 2.59 and 2.69 Å and 6 Zr (2 at 3.11 and 4 at 3.13 Å) [icosahedron]"}, "lowest_mixture_of_other_formulas": [{"formula": "Zr4Al3", "space_group": "P6/mmm", "share_of_atoms": 0.583, "formation_energy_eV_per_atom": -0.512, "structure_is_from": "the Materials Project"}, {"formula": "V3Al", "space_group": "Fm-3m", "share_of_atoms": 0.333, "formation_energy_eV_per_atom": -0.278, "structure_is_from": "our own calculations"}, {"formula": "V", "share_of_atoms": 0.083}], "energy_above_that_mixture_meV_per_atom": 61}, "structure": {"cell": {"a": 8.721, "b": 5.311, "c": 9.138}, "sites": [["Zr", "4c", 0.1844, 0, 0], ["Zr", "4c", 0.3097, 0, 0.3351], ["V", "2a", 0, 0, 0.4943], ["V", "2b", 0.5, 0, 0.8358], ["V", "4d", 0, 0.2304, 0.2539], ["Al", "4c", 0.2452, 0, 0.67], ["Al", "4e", 0.5, 0.2439, 0.0816]], "relaxed_in": "r²SCAN", "before_relaxation": {"source": "a calculated one from the Materials Project", "space_group": "Amm2", "cell": {"a": 8.767, "b": 5.254, "c": 9.073}, "sites": [["Zr", "4c", 0.1855, 0, 0], ["Zr", "4c", 0.3126, 0, 0.336], ["V", "2a", 0, 0, 0.4962], ["V", "2b", 0.5, 0, 0.8382], ["V", "4d", 0, 0.2341, 0.2571], ["Al", "4c", 0.2455, 0, 0.6725], ["Al", "4e", 0.5, 0.2455, 0.0834]]}}, "run_times": {"relaxation_and_ground_state": ["The learned potential PET-OMat, first guess at the structure, which DFT may not use (12 atoms): 13 s on 4 vCPUs (AMD EPYC).", "r²SCAN single point, 4 runs (spin-polarised): from 62 s (12 atoms, 180 k-points, light settings) to 4.7 min (24 atoms, 90 k-points, light settings) on 4 vCPUs (Intel Xeon), summing to 13 min.", "r²SCAN single point, 2 runs (24 atoms, spin-polarised, light settings): 1.7 min (90 k-points) and 3.7 min (96 k-points) on 16 vCPUs.", "r²SCAN single point (24 atoms, 96 k-points, spin-polarised, light settings): 52 s on one H100 GPU.", "r²SCAN relaxation (12 atoms, 180 k-points, spin-polarised, 6 steps): 5 s on one H100 GPU.", "r²SCAN relaxation, 2 runs (24 atoms, 90 k-points, spin-polarised): 51 s (6 steps) and 98 s (10 steps) on 16 vCPUs (AMD EPYC).", "r²SCAN single point, 8 runs: from 16 s (12 atoms, 180 k-points, light settings) to 7.5 min (24 atoms, 240 k-points, spin-polarised) on 4 vCPUs, summing to 15 min.", "r²SCAN single point, 6 runs (spin-polarised): from 13 s (24 atoms, 90 k-points, light settings) to 31 s (12 atoms, 500 k-points) on 16 vCPUs, summing to 2.2 min.", "r²SCAN single point with band energies (24 atoms, 240 k-points, bands at 120 k-points, spin-polarised): 7 s on one H100 GPU.", "Together these used 4.6 vCPU-hours and 63 s of an H100."]}}